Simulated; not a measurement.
{"formula": "In2Se5", "space_group": "I4/m", "property": "lattice thermal conductivity", "of": {"temperature_K": 600}, "method": {"name": "the phonons' Boltzmann equation with three-phonon, four-phonon and isotope scattering, and wave-like tunnelling between branches, on forces from r²SCAN+rVV10", "program": "The DFT code, phono3py 4.13 and FourPhonon 1.3, with our own scripts for the force constants", "known_error": "In our test of r²SCAN near 300 K on 7 crystals with such strongly damped phonons, it was typically a factor of 1.4 from the measured value, and mostly too low."}, "notes": ["The conductivity is a mean over directions, for the perfect lattice as it is at 0 K, whether or not that survives to this temperature.", "The force constants were fitted to the forces in 148 randomly displaced supercells, with Born charges found by perturbation theory with r²SCAN.", "The strongest bonds set the cubic forces' share, which says little of a loosely held atom.", "The carriers' medians are weighted by the heat that each mode carries, and that of the free path needn't be the product of the other two. These medians follow whichever modes still carry the heat, so more scattering can raise them.", "Branches are counted from the lowest at each wavevector.", "The phonons' mesh has 1,782 wavevectors, and a listed mode's share of the heat is that of all its equivalent wavevectors together. The modes nearest Γ also stand for the longer waves that the mesh misses, so their shares, and those of the lowest frequencies, depend on the mesh. The four-phonon rates are sampled at random, so the lifetime and share of a mode that is scattered mostly that way can be far off.", "Tunnelling between branches is in the conductivity, and is left out of the shares of the heat and of the medians.", "An element's sites are numbered in the order in which the structure lists them.", "Wavevectors q are in the reciprocal axes of the conventional cell.", "The remaining notes are on the crystal's structure and ground state.", "The gap in r²SCAN+rVV10 is typically 20 to 30% too narrow, by our tests."], "caution": "Some of these results are doubtful; see the notes after them.", "structure": {"cell": {"a": 7.345, "c": 7.001}, "sites": [["In", "4d", 0, 0.5, 0.25], ["Se", "2a", 0, 0, 0], ["Se", "8h", 0.1874, 0.3115, 0]], "relaxed_in": "r²SCAN+rVV10", "starting_structure": "a calculated one from the Open Quantum Materials Database"}, "values": {"conductivity_W_per_m_K": 1.2, "conductivity_by_axis_W_per_m_K": {"a": 1.1, "b": 1.1, "c": 1.4}, "isotopically_pure_conductivity_W_per_m_K": 1.2, "conductivity_in_100_nm_grains_W_per_m_K": 0.92, "conductivity_by_axis_within_one_100_nm_grain_W_per_m_K": {"a": 0.83, "b": 0.83, "c": 1.1}, "frequency_below_which_heat_is_carried_in_100_nm_grains_cm-1": {"50%": 36, "90%": 94}, "percent_of_heat_by_the_lowest_three_branches_in_100_nm_grains": 66, "lattice_thermal_diffusivity_mm2_per_s": 0.79, "isochoric_heat_capacity_MJ_per_m3_K": 1.52, "heat_carriers": {"median_free_path_nm": 20, "median_speed_km_per_s": 1.7, "median_lifetime_ps": 10, "percent_of_heat_capacity_that_carries_half_the_heat": 0.76}, "frequency_below_which_heat_is_carried_cm-1": {"50%": 32, "90%": 80}, "percent_of_heat_by_frequency_cm-1": {"0 to 20": 28, "20 to 40": 39, "40 to 60": 12, "60 to 80": 11, "80 to 100": 3, "100 to 120": 1, "120 to 140": 2, "over 140": 4}, "percent_of_heat_by_branch": {"1": 22, "2": 26, "3": 25, "4": 3, "5": 8, "6": 2, "7 to 21": 13}, "modes_that_carry_the_most_heat": [{"branch": 3, "at": "q = (1/9, 0, 0)", "equivalent_wavevectors": 4, "frequency_cm-1": 16, "speed_km_per_s": 3.1, "lifetime_ps": 40, "percent_of_heat": 3.5}, {"branch": 3, "at": "q = (1/9, 0, 1/11)", "equivalent_wavevectors": 8, "frequency_cm-1": 21, "speed_km_per_s": 3.2, "lifetime_ps": 23, "percent_of_heat": 3.4}, {"branch": 2, "at": "q = (1/9, 0, 1/11)", "equivalent_wavevectors": 8, "frequency_cm-1": 15, "speed_km_per_s": 2.1, "lifetime_ps": 48, "percent_of_heat": 3.3}, {"branch": 3, "at": "q = (0, 0, 1/11)", "equivalent_wavevectors": 2, "frequency_cm-1": 17, "speed_km_per_s": 4.0, "lifetime_ps": 42, "percent_of_heat": 2.5}, {"branch": 2, "at": "q = (1/9, 0, 0)", "equivalent_wavevectors": 4, "frequency_cm-1": 9, "speed_km_per_s": 1.8, "lifetime_ps": 82, "percent_of_heat": 2.5}, {"branch": 1, "at": "q = (1/9, 0, 0)", "equivalent_wavevectors": 4, "frequency_cm-1": 8, "speed_km_per_s": 1.6, "lifetime_ps": 100, "percent_of_heat": 2.4}, {"branch": 3, "at": "q = (1/9, 0, 2/11)", "equivalent_wavevectors": 8, "frequency_cm-1": 35, "speed_km_per_s": 3.5, "lifetime_ps": 16, "percent_of_heat": 2.4}, {"branch": 2, "at": "q = (1/9, 1/9, 1/11)", "equivalent_wavevectors": 8, "frequency_cm-1": 17, "speed_km_per_s": 2.1, "lifetime_ps": 38, "percent_of_heat": 2.2}], "heat_capacity_weighted_anharmonic_linewidth_percent_of_frequency": 6.8, "cubic_forces_at_classical_thermal_displacements_percent_of_harmonic": 26, "four_phonon_percent_of_heat_carrying_phonons_scattering": 20, "tunnelling_percent_of_conductivity": 12}, "ground_state": {"method": "r²SCAN+rVV10", "program": "dft", "energy_above_hull_meV_per_atom": 43, "magnetic_order": "none"}, "notes_on_the_results": {"notes": ["The conductivity would be 26% higher without four-phonon scattering, and unchanged in the relaxation-time approximation.", "Our own correction for the longest sound waves, which phono3py's mesh samples poorly, gives 10% of the conductivity.", "The grains' walls are taken to scatter every phonon. The conductivity in grains includes 0.15 W/(m K) of tunnelling, which was calculated again with the walls' scattering added to the modes' widths. The values by axis within one grain include tunnelling.", "Tunnelling isn't calculated again for the mean values without four-phonon scattering and with one isotope of each element, but is held at 0.15 W/(m K).", "By the fitted force constants, the lowest optical mode at Γ is 50 cm⁻¹, with 71% of its kinetic energy on In and 29% on Se (29% on Se2); and the lowest mode of the waves that double the cell, at q = (1/2, 0, 1/2), is 32 cm⁻¹, moving the atoms mostly perpendicular to c, with 57% of its kinetic energy on Se (31% on Se2 and 26% on Se1) and 43% on In. Under 40 cm⁻¹ the fit can be off by tens of cm⁻¹, and can hide a weak instability. A mode can be low because its atoms are heavy, so these shares needn't show which atom is held most loosely.", "At 600 K its phonons are strongly damped. Heat then also shifts their frequencies, which is left out, and can change the value by a third or more.", "A separate calculation of its harmonic spectrum, by frozen waves, found no imaginary mode at its own wavevectors.", "The remaining notes are on the crystal's structure and ground state.", "Another structure of this formula, one built by analogy with a form of In₂Te₅, in space group Cc, lies 24 meV per atom below the crystal."]}, "run_times": {"this_property": ["Drawing of randomly displaced supercells: 3 s on 4 vCPUs (Intel Xeon).", "r²SCAN+rVV10 single point, 112 runs: from 5 s (35 atoms, 6 k-points) to 20 s (35 atoms, 9 k-points) on 16 vCPUs (AMD EPYC), summing to 21 min.", "r²SCAN+rVV10 single point, 40 runs: from 17 s (21 atoms, 12 k-points) to 32 s (28 atoms, 2×2×2 k-mesh) on 4 vCPUs (AMD EPYC), summing to 15 min.", "r²SCAN DFPT permittivity and Born charges with their ground state (7 atoms, 72 k-points, 6×6×6 k-mesh for the density and further k-points of its own for the field's response): 46 s on 16 vCPUs (AMD EPYC).", "phono3py and FourPhonon, phonon Boltzmann transport with three-phonon scattering and randomly sampled four-phonon processes, after a fit of force constants to given forces (7 atoms, 1,782 three-phonon q-points): 5.0 min on 16 vCPUs (AMD EPYC).", "Together these used 8.3 vCPU-hours."]}}